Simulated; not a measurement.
{"formula": "CoPS3", "space_group": "C2/m", "property": "sound speeds, the Debye temperature, and rough estimates of the thermal conductivity", "method": {"name": "Christoffel's equation for sound, starting from the crystal as relaxed in revPBE", "program": "dft", "in_general": "The elastic constants, from strained cells in the ground state's own method, give the speeds and the Debye temperature. Cahill's model gives the conductivity of a glass, and Slack's formula a rough one for the crystal, with no scattering calculated and the anharmonicity guessed from Poisson's ratio. In our test on 51 measured crystals, with r²SCAN's elastic constants, Slack's was typically off by a factor of 2.6, either way. The ground state's own program gives the stresses. Our own scripts fit the elastic constants to them, and apply the published formulas.", "caveats": ["The ground state's runs didn't search the filling of the open d or f shell, so a state of lower energy, perhaps with a gap, may have been missed."]}, "caution": "Some of these results are doubtful; see the notes after them.", "values": {"longitudinal_sound_speed_of_a_polycrystal_in_km/s": null, "shear_sound_speed_of_a_polycrystal_in_km/s": null, "Debye_mean_of_the_sound_speeds_in_km/s": null, "highest_sound_speed_in_any_direction_in_km/s": null, "lowest_sound_speed_in_any_direction_in_km/s": null, "acoustic_impedance_of_a_polycrystal_in_MRayl": null, "Debye_temperature_from_the_elastic_constants_in_K": null, "least_lattice_thermal_conductivity_at_300_K_by_Cahill's_model_in_W/(m_K)": null, "lattice_thermal_conductivity_at_300_K_by_Slack's_formula_in_W/(m_K)": null}, "structure": {"cell": {"a": 5.822, "b": 10.085, "c": 9.352, "beta": 108.09}, "sites": [["Co", "4g", 0, 0.167, 0], ["P", "4i", 0.4388, 0, 0.8772], ["S", "4i", 0.2282, 0, 0.1624], ["S", "8j", 0.2425, 0.1768, 0.8376]], "relaxed_in": "revPBE", "starting_structure": "a calculated one from the Materials Project"}, "notes_on_the_results": {"notes": ["Sound, from the elastic constants by the DFT code's revPBE: there are no speeds to give.", "Elastic constants in GPa (atoms relaxed under strains of about 2%, x along a and y in the plane of a and b): C₁₁ = 102, C₁₂ = 29.5, C₁₃ = 0.1, C₂₂ = 102, C₂₃ = 0.1, C₃₃ = 0.2, C₄₄ = −0.1, C₅₅ = 0.0, C₆₆ = 36.7, C₁₅ = 0.0, C₂₅ = 0.0, C₃₅ = 0.0, C₄₆ = 0.0.", "No moduli are given, since the strain ε₃ costs too little to tell whether the crystal is mechanically stable."], "on_the_method": {"caveats": ["Its layers, chains or molecules are all but unbound in this functional, so its volume probably depends on where the relaxation stopped."]}}, "run_times": {"this_calculation": ["revPBE relaxation in a fixed cell for the elastic constants, 9 runs (20 atoms, 324 k-points, spin-polarised): from 2.1 min (5 steps) to 15 min (6 steps) on 16 vCPUs, summing to 78 min."]}}